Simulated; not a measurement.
{"formula": "TlSbO2", "space_group": "C2/c", "property": "electric field gradients and quadrupole couplings", "method": {"name": "r²SCAN+rVV10", "program": "dft", "known_error": "In our tests on 74 crystals, 83 quadrupole couplings of various elements lay typically 10% from the measured ones, and within 25% four times in five, though small ones can be far off."}, "notes": ["The gradients are for atoms at rest. Vzz is the tensor's principal value of largest size. A coupling is the size of eQVzz/h, for the isotope's tabulated quadrupole moment Q (Stone, IAEA, INDC(NDS)-0833, 2021).", "Spin–orbit coupling is left out, which can move the gradients at and beside Tl and Sb. In our tests it moved some heavy elements' by next to nothing, and Bi's in Bi₂Se₃ by over half.", "We haven't compared a gradient at Tl with measurement, so the known error doesn't cover it.", "The remaining notes are on the crystal's structure and ground state.", "The gap in r²SCAN+rVV10 is typically 20 to 30% too narrow, by our tests."], "values": {"sites": {"Tl": {"Vzz_1e21_V_per_m2": 11.8, "asymmetry": 0.46}, "Sb": {"Vzz_1e21_V_per_m2": -33.5, "asymmetry": 0.4, "Vzz_axis": "along b", "isotope": "121Sb", "quadrupole_coupling_size_MHz": 439, "highest_NQR_line_MHz": 128}, "O": {"Vzz_1e21_V_per_m2": 6.53, "asymmetry": 0.69, "isotope": "17O", "quadrupole_coupling_size_MHz": 4.04, "highest_NQR_line_MHz": 1.12}}}, "structure": {"cell": {"a": 7.326, "b": 10.269, "c": 5.414, "beta": 128.6}, "sites": [["Tl", "4e", 0, 0.1462, 0.25], ["Sb", "4e", 0, 0.5888, 0.25], ["O", "8f", 0.2154, 0.4796, 0.2247]], "relaxed_in": "r²SCAN+rVV10", "starting_structure": "a calculated one, made by putting other elements into a structure from the Materials Project or the Crystallography Open Database and relaxing it with the learned potential PET-OMat"}, "ground_state": {"method": "r²SCAN+rVV10", "program": "dft", "energy_above_hull_meV_per_atom": 10, "magnetic_order": "none"}, "notes_on_the_results": {"notes": ["By Löwdin's projections, Sb's p orbital along the axis of Vzz holds 0.93 electrons, and the two across it 0.55 each on average. These counts move charge from anions to cations, so they compare only between sites with like neighbours, and to about 0.03 electron. In our tests such counts followed large changes of a gradient, but not always those of about 10%.", "The remaining notes are on the crystal's structure and ground state.", "The crystal lies 10 meV per atom above another structure of this formula, one from our own calculations in space group Pbcm."]}, "run_times": {"this_property": ["r²SCAN+rVV10 single point with electric field gradients (8 atoms, 245 k-points): 24 s on 4 vCPUs (Intel Xeon).", "r²SCAN+rVV10 single point (8 atoms, 245 k-points): 29 s on 4 vCPUs (Intel Xeon).", "Together these used 3.5 vCPU-minutes."]}}